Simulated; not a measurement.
{"formula": "K6SrCl8", "space_group": "Fm-3m", "property": "Bader charges", "method": {"name": "r²SCAN+rVV10, with Bader's analysis of the density", "program": "our DFT code", "known_error": "In our tests on over 100 crystals, our DFT code's and VASP's mean charges of an element differed by 0.01 e in the median, and by about 0.3 e at most, in perchlorates, where our DFT code's match a calculation with all the electrons."}, "notes": ["A Bader charge is not an oxidation state: in a salt it's usually smaller, and in an alloy it also counts how the atoms share the space.", "Our own script averages the atoms' charges, and gives any maximum of the density on a bond between two like atoms of a non-metal or metalloid to those atoms.", "The remaining notes are on the crystal's structure and ground state.", "The gap of a halide in r²SCAN+rVV10 is typically 25 to 35% too narrow, by our tests."], "structure": {"cell": {"a": 12.483}, "sites": [["K", "24d", 0, 0.25, 0.25], ["Sr", "4a", 0, 0, 0], ["Cl", "8c", 0.25, 0.25, 0.25], ["Cl", "24e", 0.2302, 0, 0]], "relaxed_in": "r²SCAN+rVV10", "starting_structure": "a calculated one from the Alexandria database"}, "values": {"mean_charges_e": {"K": 0.85, "Sr": 1.6, "Cl": -0.84}, "mean_basin_volumes_Å3": {"K": 21.5, "Sr": 18.3, "Cl": 38.2}}, "ground_state": {"method": "r²SCAN+rVV10", "program": "our DFT code", "energy_above_hull_meV_per_atom": 23, "magnetic_order": "none"}, "notes_on_the_results": {"notes": ["The basins leave out 7% of the cell, where the density is under 0.001 electrons per bohr³."]}, "run_times": {"this_property": ["Our DFT code, r²SCAN+rVV10 single point with Bader charges (15 atoms, 5×5×5 k-mesh): 23 s on 4 vCPUs (Intel Xeon)."]}}